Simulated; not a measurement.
{"formula": "RbK4Cl5", "space_group": "C2/m", "property": "effective masses", "method": {"name": "r²SCAN+rVV10 without spin–orbit coupling or phonons, as the bare bands' conductivity masses, averaged over each edge's carriers at 300 K", "program": "The DFT code and BoltzTraP2 26.3.1", "known_error": "We have no test on bands as narrow as its holes', whose masses depend strongly on the functional, and whose real carriers often hop as small polarons, while in our tests the electrons' masses of 12 semiconductors were 8% off HSE06's."}, "notes": ["A carrier's mass is the harmonic mean over directions.", "The distance to the next band is the least at one k-point, among the states within 0.1 eV of the edge.", "The remaining notes are on the crystal's structure and ground state.", "The gap of a halide in r²SCAN+rVV10 is typically 25 to 35% too narrow, by our tests."], "structure": {"cell": {"a": 14.774, "b": 4.449, "c": 10.917, "beta": 119.54}, "sites": [["Rb", "2a", 0, 0, 0], ["K", "4i", 0.2016, 0, 0.7966], ["K", "4i", 0.4019, 0, 0.5999], ["Cl", "2c", 0, 0, 0.5], ["Cl", "4i", 0.2024, 0, 0.3074], ["Cl", "4i", 0.3945, 0, 0.1047]], "relaxed_in": "r²SCAN+rVV10", "starting_structure": "a calculated one from the Alexandria database"}, "values": {"electron_mass_mₑ": 0.45, "electron_density_of_states_mass_mₑ": 0.44, "effective_density_of_conduction_states_at_300_K_per_cm3": 7.4e+18, "conduction_bottom_at": "Γ", "distance_to_the_next_conduction_band_eV": 1.57, "hole_mass_mₑ": 3.8, "hole_masses_by_direction_mₑ": {"at 4° from the normal to the bc plane": 3.7, "along b": 3.7, "at 4° from c": 3.9}, "hole_density_of_states_mass_mₑ": 7.2, "effective_density_of_valence_states_at_300_K_per_cm3": 4.8e+20, "valence_top_at": "Γ", "distance_to_the_next_valence_band_eV": 0.0}, "ground_state": {"method": "r²SCAN+rVV10", "program": "dft", "energy_above_hull_meV_per_atom": 4, "magnetic_order": "none"}, "notes_on_the_results": {"notes": ["Three bands meet at the valence top, to within 5 meV."]}, "run_times": {"this_property": ["r²SCAN+rVV10 single point with band energies, 5 runs (10 atoms, 30 k-points): from 7 s (bands at 55 k-points) to 18 s (bands at 320 k-points) on 16 vCPUs (AMD EPYC), summing to 55 s.", "BoltzTraP2, band interpolation and Boltzmann transport (10 atoms, 12 bands, 541 irreducible k-points): 9 s on 4 vCPUs (AMD EPYC).", "Together these used 15 vCPU-minutes."]}}